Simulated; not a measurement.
{"formula": "CsSn2VBr8", "space_group": "P-1", "property": "relaxed structure and formation energy", "method": {"name": "r²SCAN+U+rVV10 (U = 1 eV on V)", "program": "dft", "known_error": "On oxides and halides with a U in our tests, it missed measured formation enthalpies by 0.03 eV per atom and volumes by 2% on average. Its competing phases and elements may have used any of our builds. Put on one zero, their energies agreed within 0.13 meV per atom in nine of ten, but about one magnetic run in fifty ended in another state."}, "notes": ["A learned potential took the relaxation's first steps, and DFT finished it. No distortion of lower symmetry was looked for, except any that an order of spins or orbitals brings, so the crystal may be unstable against one.", "The values with spin–orbit coupling rest on a further run, with no atom moved and the spins started along c. All the others leave it out.", "The hull is built from a list of measured and predicted phases of these elements, in the same method. Most of those were relaxed by a learned potential and then loosely by DFT, which in a few left the potential's cell as it was.", "The energies of the metals with a U, and of O₂, F₂ and Cl₂, each have a shift that is fitted to measured formation enthalpies.", "A label such as Br1 counts that element's sites, in the structure's order.", "Our list of phases has no other structure of this formula, so none was compared.", "In our tests on five chlorides and bromides, the gap in r²SCAN with a U was up to 1.5 eV too narrow.", "r²SCAN+U+rVV10 can choose the wrong magnetic order, or give one to a crystal that really has none."], "caution": "Some of these results are doubtful; see the notes after them.", "values": {"formation_energy_eV_per_atom": -1.118, "energy_above_hull_meV_per_atom": 43, "band_gap_eV": 0.95, "gap_is_direct": false, "least_direct_gap_eV": 1.12, "density_g_per_cm3": 4.41, "volume_Å3_per_atom": 33.28, "magnetic_order": "ferromagnetic", "kind_of_order_is_decided_in_this_method": false, "net_moment_μB_per_formula_unit": 2.0, "formation_energy_with_spin_orbit_eV_per_atom": -1.111, "band_gap_with_spin_orbit_eV": 0.93, "dimensions_of_bonding": 3, "is_polar": false, "nearest_neighbours_Å": {"V–Br": 2.52, "Sn–Br": 2.75, "Cs–Br": 3.54}, "neighbours": {"Cs": "12 Br at 3.54 to 4.23 Å", "Sn": "6 Br at 2.75 to 3.34 Å [1 more Br at 3.69 Å]", "V": "6 Br (2 at 2.52, 2 at 2.54 and 2 at 2.61 Å) [VBr₆ octahedron]", "Br1": "1 V at 2.61 Å, 1 Sn at 2.85 Å (V–Br–Sn 87°) and 2 Cs at 3.88 and 3.95 Å", "Br2": "1 V at 2.54 Å, 1 Sn at 3.00 Å (V–Br–Sn 85°) and 1 Cs at 3.78 Å", "Br3": "1 V at 2.52 Å, 2 Sn at 3.20 and 3.34 Å and 1 Cs at 3.54 Å", "Br4": "2 Sn at 2.75 and 2.98 Å (100° apart) and 2 Cs at 3.72 and 4.23 Å"}, "shortest_distances_of_other_pairs_Å": {"Sn–V": 3.76}, "lowest_mixture_of_other_formulas": [{"formula": "SnBr2", "space_group": "Pnma", "share_of_atoms": 0.375, "formation_energy_eV_per_atom": -0.832, "structure_is_from": "the Materials Project"}, {"formula": "Cs2SnBr6", "space_group": "Fm-3m", "share_of_atoms": 0.375, "formation_energy_eV_per_atom": -1.459, "structure_is_from": "the Materials Project"}, {"formula": "VBr2", "space_group": "P-3m1", "share_of_atoms": 0.25, "formation_energy_eV_per_atom": -1.209, "structure_is_from": "the Materials Project"}], "energy_above_that_mixture_meV_per_atom": 43}, "structure": {"cell": {"a": 7.165, "b": 6.906, "c": 8.45, "alpha": 72.85, "beta": 88.9, "gamma": 90.33}, "sites": [["Cs", "1a", 0, 0, 0], ["Sn", "2i", 0.4439, 0.4873, 0.2589], ["V", "1g", 0, 0.5, 0.5], ["Br", "2i", 0.0578, 0.4144, 0.2218], ["Br", "2i", 0.246, 0.778, 0.4043], ["Br", "2i", 0.248, 0.2476, 0.6277], ["Br", "2i", 0.46, 0.7741, 0.9544]], "relaxed_in": "r²SCAN+U+rVV10 (U = 1 eV on V)", "before_relaxation": {"source": "a calculated one from the Alexandria database", "space_group": "P-1", "cell": {"a": 7.479, "b": 7.507, "c": 8.368, "alpha": 75.8, "beta": 87.63, "gamma": 87.99}, "sites": [["Cs", "1a", 0, 0, 0], ["Sn", "2i", 0.4423, 0.4961, 0.2606], ["V", "1g", 0, 0.5, 0.5], ["Br", "2i", 0.0759, 0.411, 0.2255], ["Br", "2i", 0.2321, 0.7531, 0.4153], ["Br", "2i", 0.2466, 0.2782, 0.6327], ["Br", "2i", 0.4474, 0.7598, 0.965]]}}, "notes_on_the_results": {"notes": ["Another state ties with parallel spins, which are shown by convention.", "The lowest orders that were compared lie within 1 meV per magnetic atom of each other, so in this method the crystal would order only below about 10 K, if at all, unless other pairs of spins couple more strongly.", "Through its 6 Br, Sn shares a face with 1 V, edges with 2 Sn, and a corner with 1 V. Through its 6 Br, V shares faces with 2 Sn, and corners with 2 Sn. That count leaves out Cs.", "The formation energy is relative to bcc Cs, grey Sn, V's fitted energy and solid Br₂.", "The magnetic order is undecided, since the lowest states are too close to rank with confidence.", "The gap depends on the order: in r²SCAN+U+rVV10 and on the same k-points, another state, with opposed spins and no net moment, has a gap that is 0.12 eV wider.", "Occupations of the d shells' natural orbitals, out of 1 for each spin, with U = 1 eV on V: V, majority 0.99 × 2, 0.37, 0.25, 0.17 and minority 0.25, 0.22, 0.09, 0.06, 0.05.", "The electrons with a U may settle in several states, and this is the lowest that a search found in this cell.", "The band gap is indirect, from a point near k = (0.46, 0.11, −0.4) to Γ. Both edges of the gap belong to the majority spin. The least direct gap within one spin lies at a point near k = (0.44, 0.13, −0.42). Here k is in the reciprocal axes of the conventional cell."]}, "run_times": {"relaxation_and_ground_state": ["The learned potential PET-OMat, first guess at the structure, which DFT may not use (12 atoms): 8 s on 4 vCPUs (AMD EPYC).", "r²SCAN+U+rVV10 single point, 24 runs: from 11 s (12 atoms, 3×3×3 k-mesh, spin-polarised) to 48 s (24 atoms, 48 k-points, spin-polarised) on 16 vCPUs, summing to 11 min.", "r²SCAN+U+rVV10 single point, 2 runs (12 atoms, 18 k-points, spin-polarised, light settings): 22 to 29 s each on 4 vCPUs (Intel Xeon).", "r²SCAN+U+rVV10 search for the lowest filling of the orbitals, 2 runs (12 atoms, 8 k-points, spin-polarised, light settings): 63 s to 9.3 min each on 4 vCPUs (Intel Xeon).", "r²SCAN+U+rVV10 relaxation, 3 runs (12 atoms, spin-polarised): from 13 s (24 k-points, 2 steps) to 60 s (3×3×3 k-mesh, 12 steps) on 16 vCPUs (Intel Xeon), summing to 98 s.", "r²SCAN+U+rVV10 single point with band energies, 3 runs (12 atoms, spin-polarised): from 9 s (36 k-points, bands at 17 k-points) to 26 s (96 k-points, bands at 23 k-points) on 16 vCPUs, summing to 61 s.", "r²SCAN+U+rVV10+SOC single point with band energies (12 atoms, 36 k-points, bands at 17 k-points): 66 s on 16 vCPUs (Intel Xeon).", "Together these used 4.8 vCPU-hours."]}}